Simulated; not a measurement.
{"formula": "V7S8", "space_group": "P-1", "property": "orbital make-up of the electronic states", "method": {"name": "r²SCAN, with Löwdin's projections of the states", "program": "our DFT code", "known_error": "In our tests on 61 crystals, our DFT code and VASP agreed within 0.05 eV on a centre and 1 point on a share nine times in ten, but another choice of orbitals often changes a share by 10 to 60% of itself, and typically moves a centre by 0.1 eV, or by 0.3 for an early metal's d and 0.7 for a metal's p."}, "notes": ["Our DFT code projects the states on free atoms' orbitals, made orthogonal by Löwdin's method, and our own script averages over energy, so counts and shares are approximate.", "A shell's centre is the mean energy of the middle 80% of its filled states, over all its element's atoms, and its marks are the means around their 10% and 90% points. Its count includes its share of the bonds, so a formally empty shell has one too.", "Energies are from the Fermi level, and states are counted down to −17 eV. A shell may have gaps between its marks, so its centre is a mean and needn't be a level. Weight in a distant band can pull a mark far out, and the centre too.", "Densities of states are of both spins, and are converged to about 5%, except beside narrow peaks and in dips. Those at the Fermi level are averaged over about 0.1 eV, so beside a steep edge they take in its tail.", "The rest of the states lies in shells that aren't named, such as most elements' outer s, or in no orbital, as between the atoms. Most metals' empty p shells aren't projected on, so their neighbours' counts and shares take in part of that weight.", "The remaining notes are on the crystal's structure and ground state.", "A non-collinear magnetic order, of which none was calculated, may be lower.", "r²SCAN can give a metal moments that are too large, or that the real one lacks, and can choose the wrong order.", "r²SCAN's large moments on V made several metals' volumes over 5% too large in our tests."], "caution": "The crystal's structure or ground state is in some doubt; see the notes after the results.", "structure": {"cell": {"a": 6.925, "b": 7.015, "c": 6.731, "alpha": 58.68, "beta": 75.11, "gamma": 60.7}, "sites": [["V", "1a", 0, 0, 0], ["V", "1c", 0, 0.5, 0], ["V", "1d", 0.5, 0, 0], ["V", "2i", -0.0053, 0.7317, 0.498], ["V", "2i", 0.4914, 0.259, 0.4848], ["S", "2i", 0.1669, 0.0392, 0.2588], ["S", "2i", 0.1694, 0.549, 0.2385], ["S", "2i", 0.334, 0.9603, 0.7484], ["S", "2i", 0.3326, 0.4561, 0.7438]], "relaxed_in": "r²SCAN", "starting_structure": "a calculated one from the Alexandria database"}, "values": {"filled_shells": {"V 3d": {"electrons_per_atom": 3.8, "centre_eV": -2.06, "lower_mark_eV": -5.7, "upper_mark_eV": -0.4}, "S 3p": {"electrons_per_atom": 4.8, "centre_eV": -4.49, "lower_mark_eV": -6.3, "upper_mark_eV": -2.5}}, "states_at_the_fermi_level_per_eV_per_atom": 0.075, "mean_states_per_eV_per_atom_in_ranges_from_the_fermi_level": {"−1.5 to 0 eV": 0.76, "−0.3 to 0 eV": 0.29, "0 to 0.3 eV": 0.27, "0 to 1.5 eV": 0.4}, "shares_at_the_fermi_level_percent": {"V 3d": 87, "S 3p": 10, "the rest": 3}, "states_at_the_fermi_level_per_eV_per_atom_of_its_element": {"V 3d": 0.14, "S 3p": 0.015}}, "ground_state": {"method": "r²SCAN", "program": "our DFT code", "energy_above_hull_meV_per_atom": 8, "magnetic_order": "ferrimagnetic", "kind_of_order_is_decided_in_this_method": false}, "notes_on_the_results": {"notes": ["Within 1.5 eV of the Fermi level the density of states, per eV and atom and averaged over about 0.1 eV, is highest (1.09) at −0.95 eV. It stays above half of that from −1.38 to −0.23 eV. Within 1.5 eV of the Fermi level it is lowest (0.035) at +0.60 eV.", "The remaining notes are on the crystal's structure and ground state.", "The magnetic order is undecided, since the lowest states are too close to rank with confidence.", "In its magnetic order, a distortion shifts atoms by up to 0.04 Å, which is averaged out in the structure that is given.", "The ground state's bands, in r²SCAN, touch or overlap only slightly, and that functional can close a real gap."]}, "run_times": {"this_property": ["Our DFT code, r²SCAN single point with density of states (15 atoms, 294 k-points, 1,584-point k-mesh for the density of states, spin-polarised): 5.5 min on 16 vCPUs (AMD EPYC)."]}}